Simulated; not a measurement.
{"formula": "Sc2NiZn", "space_group": "P4/mmm", "property": "Bader charges", "method": {"name": "r²SCAN, with Bader's analysis of the density", "program": "our DFT code", "known_error": "In our tests on over 100 crystals, our DFT code's and VASP's mean charges of an element differed by 0.01 e in the median, and by about 0.3 e at most, in perchlorates, where our DFT code's match a calculation with all the electrons."}, "notes": ["A Bader charge is not an oxidation state: in a salt it's usually smaller, and in an alloy it also counts how the atoms share the space.", "Our own script averages the atoms' charges, and gives any maximum of the density on a bond between two like atoms of a non-metal or metalloid to those atoms.", "Electrons between the atoms, as in an electride, count as an atom's unless the density has a maximum there."], "caution": "The crystal's structure or ground state is in some doubt; see the notes after the results.", "structure": {"cell": {"a": 3.214, "c": 6.588}, "sites": [["Sc", "2g", 0, 0, 0.2324], ["Ni", "1c", 0.5, 0.5, 0], ["Zn", "1d", 0.5, 0.5, 0.5]], "relaxed_in": "r²SCAN", "starting_structure": "a calculated one from the Alexandria database"}, "values": {"mean_charges_e": {"Sc": 1.47, "Ni": -1.68, "Zn": -1.26}, "mean_basin_volumes_Å3": {"Sc": 11.5, "Ni": 21.9, "Zn": 23.0}}, "ground_state": {"method": "r²SCAN", "program": "our DFT code", "energy_above_hull_meV_per_atom": 0, "magnetic_order": "none"}, "notes_on_the_results": {"notes": ["The remaining notes are on the crystal's structure and ground state.", "Learned potentials relaxed some other structures of this formula and put them higher, and DFT didn't calculate them, so one may still be lower."]}, "run_times": {"this_property": ["Our DFT code, r²SCAN single point with Bader charges (4 atoms, 3,072 k-points): 20 s on 4 vCPUs (AMD EPYC)."]}}